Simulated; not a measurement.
{"what": "the Cl 2p, Si 2p and O 1s XPS lines at a defect", "defect": "a dangling bond on Si, backed by three Si", "passivant": "Cl", "place": "1.4 Å into the Si from interface 1, Si(001) under nitrided SiO₂", "stack": "nitrided SiO₂ on Si(001)", "series": ["XPS lines: one dangling bond's passivants (at H133, a dangling bond on Si, backed by three Si) in a stack of nitrided SiO₂ on Si(001), by the passivant", "XPS lines: Cl on the dangling bonds in a stack of nitrided SiO₂ on Si(001)"], "model": "The clean cell has 262 atoms and is 12.2 × 12.2 Å in the plane. It repeats 18 Å of Si and 12 Å of amorphous SiO₂, with no vacuum. In the plane the Si has r²SCAN's lattice constant (a = 5.444 Å). The film is one small, fully bonded network of about 2.3 g/cm³, which stands in for the glass. It has six N atoms near interface 1 and three near interface 2, but its band edges and permittivity are taken as the pure oxide's. The channel's atoms with one, two and three bonds to O or N number 4, 4 and 2 at interface 1, and 4, 6 and 1 at interface 2. The cell is one of 48 networks that were annealed by switching bonds under a model of springs, with five H atoms on chosen sorts of site. The learned potential PET-MAD relaxed the lowest, and r²SCAN chose among eight for a low energy, a clean gap, a small field in the channel and a usual density. The cell was aged until 47 anneals and pushes with PET-MAD proposed nothing that r²SCAN put 0.01 eV lower. r²SCAN then relaxed its atoms and its period. A real interface has many local structures, and this is only one.", "method": "XPS binding energies by ΔSCF in VASP 6.6.1, with plane waves to 420 eV and PAW potentials, in the screened hybrid HSE06, the meta-GGA r²SCAN and the GGA PBEsol, each self-consistent. A binding energy is the total energy with one core electron taken from one atom, less the ground state's, with the atoms held. The valence electrons relax about the hole. The hole is spherical and has no spin, and the other core electrons are frozen, so there are no multiplets, spin–orbit splittings, satellites or widths. The structures were relaxed beforehand in our DFT code's HSE06. The runs have the one k-point (¼, ¼, ¼). The electron leaves the cell, and the hole's periodic images are removed by this study's own solution of Komsa and Pasquarello's model, with the layers' calculated optical permittivities. That leaves a lone hole at its nearest interface, with the thick layer on each side going on for ever, and with any layer of under 8.5 Å between them as it is. No layer has free carriers. The defect has the lowest form that a search found near its site, from starts that were built by rule or proposed by learned potentials. It's named as it was built, and its bonds show what it became. Only a few of the added and near atoms have a hole. Most near ones were picked for a bond to an added atom or for the largest change of their potential in our DFT code, so they aren't typical. Each charge has the spin that a search for lower electronic states found in our DFT code, and keeps it with the hole. Of the charges that stayed at the defect, those given are up to three that HSE06 has lowest as the Fermi level crosses the gap of Si, with the one at its top, and the neutral one of a bare O vacancy. None under −4 was tried, and those over +4 only for some impurities and added protons. The defect's own images are removed by that model too, with static permittivities, and its cell is lined up with the clean stack at the far atoms. The PAW files are Cl_GW, H, N, O and Si_GW. VASP's warning from BRMIX comes once, as a charged cell's run starts from neutral atoms' densities, and is harmless there. Where mixing didn't settle, a run went on by direct minimisation, and any error from FEXCP is that first try's.", "known_errors": "Against measurements, this study's HSE06 values (r²SCAN's at metals) were off on average by 0.32 eV (28.4%) in 55 shifts of atoms at interfaces or defects (with the right sign in 50 of the 51 of 0.3 eV or more), 0.33 eV (12.1%) in 16 shifts between layers (with the right sign in 16 of the 16 of 0.3 eV or more) and 0.42 eV (42% of a typical shift of 1 eV) in 38 lines counted from another element's or from a metal's Fermi level. Our marks are 25% with nine right signs in ten for each of the first two groups, and 0.5 eV for the third. By those, the first misses. Without GeO₂'s values, whose miss led us to change Ge's PAW file, the first group was 0.29 eV (26.6%) off, and the first misses. 49 more measured values have no calculated one. A measured peak's assignment to a bonding is itself often inferred, and some were measured on another shell, as Ga's and Ge's 3d. Of the shifts in the first two groups, Si's 36 were 0.20 eV (10.8%) off; O's 12 were 0.50 eV (32.1%) off. As a test of the frozen core, HSE06's shifts between gas molecules were set against all-electron ΔSCF in PySCF: Cl 2p was, on average over 2 shifts, 0.04 eV (4%) too large; Si 2p was, on average over 5 shifts, 0.26 eV (12%) too large; O 1s was, on average over 15 shifts, 0.02 eV (1%) off. In r²SCAN, a cell of twice the area moved six shifts in three clean stacks by up to 0.04 eV (4% of a shift of 1 eV), and a 4 × 4 mesh of k-points by up to 0.01. A shift between two layers includes this model's interface dipole. Its error can only be judged from the band offsets, which have the functional's own error too. Over this study's defects the size checks average 0.02, 0.03 and 0.07 eV at charges 0, ±1 and ±2 (about 9, 3 and 6% of the initial-state changes), though far-reaching forms have none. At ±3 and ±4, where few have one, the correction for the defect's images averages 0.4 eV (25%). No higher charge has one, so those are the least sure. ", "conventions": "A shift is positive where the binding energy is higher, and counts from a layer's mean line in the clean stack: Si 2p from that of the Si and O 1s from that of the amorphous SiO₂. A mean line is that of the layer's regular inner atoms, with their mean initial state and the mean screening of up to three of them. A shift's initial-state part is that of the core's Kohn–Sham level in the ground state, and its final-state part is the rest, which comes from how the hole is screened. Each binding energy is calculated as a difference from the same line in a gas, and put on an absolute scale by the measured Cl 2p₃/₂ at 207.22 eV in HCl (as given in Jolly, Lawrence Berkeley Laboratory report LBL-2565, 1974, on an old scale that is probably about 0.2 eV low), Si 2p at 107.3 eV in SiH₄ (as given in Ozaki, arXiv:1607.05544, 2016) and O 1s at 539.9 eV in H₂O (as given in Huang, J. Chem. Theory Comput., 20, 7990, 2024). A shift uses no measured value. The valence edge of Si is its bulk's, at the layer's middle in the clean stack, in each functional's own bands, and a crystal's includes spin–orbit coupling. Its distance from this cell's last filled level is our DFT code's, with r²SCAN's for PBEsol. A measurement from the Fermi level is higher by that level's height over the edge. An IAO charge is an atom's charge in our DFT code's intrinsic atomic orbitals, in HSE06, without the hole. Atoms keep their numbers in the clean stack. A depth counts from the plane that divides two layers, which an interface's own atoms can lie on either side of. Both interfaces are Si(001) under nitrided SiO₂. Added atoms follow the last. A change is an atom's binding energy with the defect, less its own in the clean stack. Places in Å count from the defect's centre, with z across the layers.", "mean_lines_of_the_clean_stack": [{"line": "Si 2p", "layer": "Si", "inner_atoms": 90, "of_which_a_hole_counts_in_the_mean": 1, "shift_eV": "the zero", "Si 2p binding energy from the valence edge of Si, eV": {"HSE06": 99.14, "r²SCAN": 99.28, "PBEsol": 99.6}, "standard_deviation_of_their_initial_state_shifts_in_PBEsol_eV": 0.07, "slope_of_the_layer's_initial_state_shifts_along_z_in_PBEsol_eV_per_nm": 0.01, "part of the line that is screening by the other layers, in the continuum model, eV": 0.02}, {"line": "Si 2p", "layer": "amorphous SiO₂", "inner_atoms": 15, "of_which_a_hole_counts_in_the_mean": 3, "shift_eV": {"HSE06": 4.03, "r²SCAN": 4.15, "PBEsol": 3.76}, "Si 2p binding energy from the valence edge of Si, eV": {"HSE06": 103.17, "r²SCAN": 103.43, "PBEsol": 103.36}, "standard_deviation_of_their_initial_state_shifts_in_PBEsol_eV": 0.15, "slope_of_the_layer's_initial_state_shifts_along_z_in_PBEsol_eV_per_nm": -0.05, "part of the line that is screening by the other layers, in the continuum model, eV": -0.24}, {"line": "O 1s", "layer": "amorphous SiO₂", "inner_atoms": 36, "of_which_a_hole_counts_in_the_mean": 3, "shift_eV": "the zero", "O 1s binding energy from the valence edge of Si, eV": {"HSE06": 532.2, "r²SCAN": 532.53, "PBEsol": 532.69}, "standard_deviation_of_their_initial_state_shifts_in_PBEsol_eV": 0.14, "slope_of_the_layer's_initial_state_shifts_along_z_in_PBEsol_eV_per_nm": -0.05, "part of the line that is screening by the other layers, in the continuum model, eV": -0.22}], "the_same_atoms_in_the_clean_stack": [{"atom": "Si124", "place": "1.3 Å into the Si from interface 1", "bonds_angstrom": {"H133": 1.486, "Si118": 2.341, "Si113": 2.353, "Si127": 2.392}, "iao_charge": 0.07, "Si 2p shift, eV": {"HSE06": 0.13, "r²SCAN": 0.15, "PBEsol": 0.09}, "parts_of_PBEsol's_shift_eV": {"initial_state": -0.15, "final_state": 0.24}}, {"atom": "O218", "place": "2.0 Å into the amorphous SiO₂ from interface 1", "bonds_angstrom": {"Si180": 1.627, "Si174": 1.632}, "bond_angles_degrees": [128], "iao_charge": -0.91, "O 1s shift, eV": {"HSE06": -0.17, "r²SCAN": -0.2, "PBEsol": -0.19}, "parts_of_PBEsol's_shift_eV": {"initial_state": 0.09, "final_state": -0.28}}], "with_the_defect": [{"charge": "0", "net_spin_moment_mu_B": 0, "Fermi levels at which our DFT code's HSE06 has it lowest of the charges that stayed at the defect, in eV over the valence edge of Si where that layer comes nearest, in a gap of 1.13 eV": [0.0, 1.13], "place": "0.4 Å into the Si from interface 1", "new_bonds_angstrom": {"Si124–Cl263": 2.06}, "atoms_with_a_hole": [{"atom": "Cl263", "which": "added", "place": "0.5 Å into the amorphous SiO₂ from interface 1", "bonds_angstrom": {"Si124": 2.064}, "iao_charge": -0.27, "Cl 2p₃/₂ binding energy from the valence edge of Si, eV": {"HSE06": 198.35, "r²SCAN": 198.64, "PBEsol": 198.76}}, {"atom": "Si124", "which": "bonded to the added Cl", "place": "1.4 Å into the Si from interface 1", "bonds_angstrom": {"Cl263": 2.064, "Si113": 2.338, "Si118": 2.355, "Si127": 2.389}, "iao_charge": 0.3, "Si 2p shift, eV": {"HSE06": 0.87, "r²SCAN": 0.88, "PBEsol": 0.77}, "parts_of_PBEsol's_shift_eV": {"initial_state": 0.56, "final_state": 0.21}, "change_eV": {"HSE06": 0.75, "r²SCAN": 0.73, "PBEsol": 0.68}, "parts_of_PBEsol's_change_eV": {"initial_state": 0.71, "final_state": -0.03}}, {"atom": "O218", "which": "3.5 Å from the defect's centre", "place": "2.0 Å into the amorphous SiO₂ from interface 1", "bonds_angstrom": {"Si180": 1.618, "Si174": 1.624}, "bond_angles_degrees": [131], "iao_charge": -0.91, "O 1s shift, eV": {"HSE06": -0.31, "r²SCAN": -0.34, "PBEsol": -0.31}, "parts_of_PBEsol's_shift_eV": {"initial_state": -0.03, "final_state": -0.28}, "change_eV": {"HSE06": -0.14, "r²SCAN": -0.13, "PBEsol": -0.12}, "parts_of_PBEsol's_change_eV": {"initial_state": -0.12, "final_state": 0.0}}], "near_atoms_angstrom": {"Cl263": [-0.31, 0.26, 0.95], "Si124": [0.31, -0.26, -0.95], "Si113": [-1.66, -0.27, -2.2], "Si127": [1.26, -2.45, -0.84], "Si118": [2.01, 0.9, -2.09], "O228": [2.85, -0.35, 1.79], "O218": [1.61, 1.88, 2.41], "O212": [-3.07, -1.52, 0.46], "N138": [1.82, -2.82, 0.83], "Si123": [-3.52, -0.57, -0.79], "Si174": [3.05, 1.25, 2.02], "O234": [-1.13, 3.72, 0.72], "O252": [-3.99, 0.92, -0.25], "Si129": [3.99, 0.94, -0.82], "Si103": [-1.12, -2.12, -3.5], "Si116": [-0.42, -3.77, -1.96], "Si108": [2.56, -0.8, -3.62], "Si117": [3.16, -2.52, -2.21], "O255": [-0.41, 3.46, 3.18]}, "PBEsol's initial-state changes of the near atoms' lines, with no hole, eV": {"Si124 2p": 0.71, "Si113 2p": -0.07, "Si127 2p": -0.03, "Si118 2p": 0.09, "O228 1s": -0.01, "O218 1s": -0.12, "O212 1s": -0.06, "N138 1s": 0.02, "Si123 2p": -0.01, "Si174 2p": -0.04, "O234 1s": -0.05, "O252 1s": -0.02, "Si129 2p": 0.03, "Si103 2p": -0.02, "Si116 2p": -0.01, "Si108 2p": 0.09, "Si117 2p": 0.01, "O255 1s": -0.02}}], "agreement_of_the_functionals_on_the_changes": {"margin": 0.1, "all methods": {"on_each_atom's_sign": {"agree": 2, "disagree": 0}, "on_each_pair's_order": {"agree": 1, "disagree": 0}}, "r²SCAN against HSE06": {"on_each_atom's_sign": {"agree": 2, "disagree": 0}, "on_each_pair's_order": {"agree": 1, "disagree": 0}, "mean_difference": -0.005, "mean_absolute_difference_as_percent_of_the_mean_size": 3.4, "mean_absolute_difference_in_changes_between_atoms_as_percent_of_their_mean_size": 3.4}, "PBEsol against HSE06": {"on_each_atom's_sign": {"agree": 2, "disagree": 0}, "on_each_pair's_order": {"agree": 1, "disagree": 0}, "mean_difference": -0.025, "mean_absolute_difference_as_percent_of_the_mean_size": 10.1, "mean_absolute_difference_in_changes_between_atoms_as_percent_of_their_mean_size": 10.1}}, "median minutes for one hole on 32 CPUs, with each functional starting from the last one's orbitals": {"PBEsol": 4.2, "r²SCAN": 5.4, "HSE06": 22.9}, "run_times": ["single points of the ground state in VASP, in PBEsol, then r²SCAN, then HSE06, 2 runs (262 atoms): 2,072 to 2,719 s each on 32 vCPUs (AMD EPYC).", "single points with a core hole in VASP, in PBEsol, then r²SCAN, then HSE06, 12 runs (262 atoms): 1,184 to 2,740 s each on 32 vCPUs (AMD EPYC, Intel Xeon)."]}